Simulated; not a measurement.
{"formula": "GaAl2N3", "space_group": "Cm", "property": "point defect", "of": {"defect": "N vacancy", "site": ["N", "2a", 0.8451, 0, 0.8202]}, "method": {"name": "DD-RSH-CAM supercell at one k-point, with the atoms held where r²SCAN left them after a search in PBEsol, and corrected for its size", "program": "VASP 6.6.1, with our DFT code for the band gap and the permittivities, and pydefect 0.10.1 for the correction", "known_error": "Seven anion vacancies' levels were 0.2 eV from measured ones on average."}, "notes": ["The remaining notes are on the crystal's structure and ground state.", "The gap in r²SCAN is typically 20 to 30% too narrow, by our tests."], "structure": {"cell": {"a": 11.475, "b": 3.131, "c": 7.414, "beta": 104.81}, "sites": [["Ga", "2a", 0, 0, 0], ["Ga", "2a", 0.3325, 0, 0.6641], ["Al", "2a", 0.0556, 0, 0.6086], ["Al", "2a", 0.3866, 0, 0.2773], ["Al", "2a", 0.6655, 0, 0.3325], ["Al", "2a", 0.7208, 0, 0.945], ["N", "2a", 0.1281, 0, 0.8691], ["N", "2a", 0.1785, 0, 0.4785], ["N", "2a", 0.4621, 0, 0.5367], ["N", "2a", 0.5144, 0, 0.1574], ["N", "2a", 0.7913, 0, 0.2067], ["N", "2a", 0.8451, 0, 0.8202]], "relaxed_in": "r²SCAN", "starting_structure": "a calculated one from the Materials Project"}, "values": {"host_band_gap_eV": 5.42, "stable_charges": [3, 1, 0, -1], "further_charges_may_be_stable": true, "transition_levels": [{"charges": "+3/+1", "above_valence_band_eV": 1.15, "below_conduction_band_eV": 4.27}, {"charges": "+1/0", "above_valence_band_eV": 4.23, "below_conduction_band_eV": 1.18}, {"charges": "0/-1", "above_valence_band_eV": 4.53, "below_conduction_band_eV": 0.88}]}, "ground_state": {"method": "r²SCAN", "program": "our DFT code", "energy_above_hull_meV_per_atom": 6, "magnetic_order": "none"}, "notes_on_the_results": {"notes": ["Charges from +3 to −3 were calculated, in a supercell of 96 atoms whose images lie 9.7 Å apart. There, at one mean-value k-point, away from Γ, VASP relaxed 21 defect structures with PBEsol, and then, with r²SCAN, the best at each charge that the defect held. A relaxation stops, often at its first step in the second functional, once it is predicted to gain under 4 meV more in the first or 8 meV in the second, and that gain is counted. One that runs out of steps may have up to 50 meV left. The size correction (after Kumagai and Oba) uses a static permittivity of 8.3 to 9.5 by axis. Of three sites it is on the one that is lowest at a charge of +3, by 0.65 and 0.78 eV in PBEsol. Its other charges were started only there, and on another site its levels may differ. Of the six sites that N has, only three were calculated.", "VASP then ran DD-RSH-CAM on seven of the defect's structures and on the perfect cell, with the atoms held. Those are the states that were stable in r²SCAN or might become so, and the hybrid hasn't tested any other charge. The valence-band top is the perfect cell's highest level, moved by r²SCAN's step from its k-point to the true top, and the gap of 5.4 eV is DD-RSH-CAM's by our DFT code. DD-RSH-CAM's share of exact exchange falls from 100% at short range to 22% at long range, which is the inverse of the crystal's electronic permittivity, and is half way between at 0.3 Å.", "As the Fermi level rises through the gap, the defect's charge goes from +3 to +1, then 0, then −1. (+3/+1) lies 1.15 eV above the valence-band top and 4.27 eV below the conduction-band bottom. It takes more than one electron at once, but there the charge +2 lies 0.01 eV higher, so near that a negative U isn't shown. (+1/0) lies 4.23 eV above the valence-band top and 1.18 eV below the conduction-band bottom. (0/−1) lies 4.53 eV above the valence-band top and 0.88 eV below the conduction-band bottom.", "Counting from the valence-band top, the study from r²SCAN's energies, in HSE06's gap of 4.7 eV, has (+3/+1) at 0.63 eV; (+1/0) at 3.56 eV; (0/−1) at 3.93 eV. That puts (+3/+1) 4.06 eV, (+1/0) 1.12 eV and (0/−1) 0.76 eV below HSE06's conduction-band bottom.", "At a charge of +3, its nearest Al (at first 1.89 Å away) moves about 0.65 Å outwards, and its 3 nearest Ga (at first 1.93 Å away) move about 0.35 Å outwards. At a charge of +1, its nearest Al (at first 1.89 Å away) moves about 0.2 Å outwards, and its 3 nearest Ga (at first 1.93 Å away) move about 0.05 Å inwards. At a charge of 0, with one unpaired electron and 49% of the atoms' spin on three Ga, its nearest Al (at first 1.89 Å away) moves about 0.05 Å outwards, and its 3 nearest Ga (at first 1.93 Å away) move about 0.1 Å inwards. At a charge of −1, its nearest Al (at first 1.89 Å away) moves about 0.05 Å inwards, and its 3 nearest Ga (at first 1.93 Å away) move about 0.15 Å inwards."]}, "run_times": {"this_property": ["Our DFT code, r²SCAN DFPT permittivity and Born charges with their ground state (12 atoms, 81 k-points, further k-points of its own for the field's response): 15 s on 4 vCPUs (AMD EPYC).", "Our DFT code, RPA@r²SCAN dielectric matrix at one q-point with its ground state (12 atoms, 9 k-points, 1,156 empty bands, 150 eV screening cutoff): 21 s on 16 vCPUs (AMD EPYC).", "Our DFT code, DD-RSH-CAM single point (12 atoms, 48 k-points): 32 s on 16 vCPUs (AMD EPYC).", "Our DFT code, r²SCAN single point (12 atoms, 81 k-points): 15 s on 4 vCPUs (AMD EPYC 7R13).", "Our DFT code, HSE06 single point (12 atoms, 48 k-points): 28 s on 16 vCPUs (AMD EPYC).", "Our DFT code, r²SCAN single point with band energies (12 atoms, 162 k-points, bands at 4 k-points): 13 s on 4 vCPUs (AMD EPYC).", "Our DFT code, r²SCAN DFPT Γ-point phonons, permittivity and Born charges with their ground state (12 atoms, 81 k-points, further k-points of its own for the field's response): 54 s on 4 vCPUs (Intel Xeon 6975P-C).", "pydefect, finite-size charge corrections, 30 runs: 2 to 4 s each on 4 vCPUs (AMD EPYC), summing to 92 s.", "Its runs, timed or not, include those on the perfect crystal, and the semilocal search for the defect's structures."]}}